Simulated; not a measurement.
{"formula": "NaMnPaSe4", "space_group": "Imma", "property": "effective masses", "method": {"name": "r²SCAN+rVV10 without spin–orbit coupling or phonons, as the bare bands' conductivity masses, averaged over each edge's carriers at 300 K", "program": "The DFT code and BoltzTraP2 26.3.1"}, "notes": ["A carrier's mass is the harmonic mean over directions.", "The distance to the next band is the least at one k-point, among the states within 0.1 eV of the edge.", "Spin–orbit coupling splits a degenerate valence top, and can make the holes' density-of-states mass lighter.", "The moments are held in their order, which a real crystal may have lost at 300 K. Another order, even of nearly the same energy, can halve or double a heavy mass.", "Values are capped at 50 mₑ. A heavier mass is only rough, and the interpolation's noise can make it far too light.", "In reality an actinide's 5f bands are much changed by spin–orbit coupling and by correlation, which are left out, so the figures for any edge that is made of them are only a rough guide.", "The remaining notes are on the crystal's structure and ground state.", "Few compounds of Pa have been made, so a missing competing phase is likelier than usual.", "Without a U, the gap in r²SCAN+rVV10 of a compound with moments on an open d shell can be several times too narrow.", "With spin–orbit coupling a gap in r²SCAN+rVV10 is usually too narrow, so it needn't be nearer the real one than the gap without.", "r²SCAN+rVV10 can choose the wrong magnetic order, or give one to a crystal that really has none."], "caution": "Some of these results are doubtful; see the notes after them.", "values": {"electron_mass_mₑ": 13, "electron_masses_by_direction_mₑ": {"along b": 5.2, "along a": 38, "along c": "over 50"}, "electron_density_of_states_mass_mₑ": 16, "effective_density_of_conduction_states_at_300_K_per_cm3": 1.6e+21, "distance_to_the_next_conduction_band_of_its_spin_eV": 0.0, "hole_mass_mₑ": 2.0, "hole_masses_by_direction_mₑ": {"along a": 0.73, "along b": 8.5, "along c": 49}, "hole_density_of_states_mass_mₑ": 5.9, "effective_density_of_valence_states_at_300_K_per_cm3": 3.6e+20, "distance_to_the_next_valence_band_of_its_spin_eV": 0.0}, "structure": {"cell": {"a": 8.16, "b": 8.861, "c": 10.106}, "sites": [["Na", "4e", 0, 0.25, 0.6801], ["Mn", "4c", 0.25, 0.25, 0.25], ["Pa", "4a", 0, 0, 0], ["Se", "8h", 0, 0.0539, 0.2646], ["Se", "8i", 0.2156, 0.25, 0.9796]], "relaxed_in": "r²SCAN+rVV10", "starting_structure": "a calculated one from the Alexandria database"}, "ground_state": {"method": "r²SCAN+rVV10", "program": "dft", "energy_above_hull_meV_per_atom": 50, "magnetic_order": "antiferromagnetic"}, "notes_on_the_results": {"notes": ["Electrons: 5.19 mₑ along b, 38.3 along a and 140 along c, with a harmonic mean of 13.3. Their density-of-states mass, with all bands and valleys, is 15.7 mₑ. At the edge's own wavevector, the next band of its spin lies 0.01 eV higher. Among the states within 0.1 eV of the edge, that vertical distance falls to zero.", "Two bands of one spin meet at the valence top, to within 5 meV.", "The gap of these bands, 1.02 eV, is well under HSE06's, 2.01, so their edges may be other states than the real ones, or have other shapes.", "The magnetic cell is twice as large as the crystal's primitive cell. That folds the bands, so the next band can be the same one, brought from another wavevector.", "The remaining notes are on the crystal's structure and ground state.", "The ground state's band edges weren't searched for again with spin–orbit coupling, so its gap with that may be too wide."], "on_the_method": {"known_error": "We have no test on magnets or on bands as narrow as its electrons', whose masses depend strongly on the functional, and whose real carriers often hop as small polarons."}}, "run_times": {"this_property": ["r²SCAN+rVV10 single point with band energies, 9 runs (28 atoms, 54 k-points, spin-polarised): from 17 s (bands at 1 k-point) to 2.2 min (bands at 160 k-points) on 16 vCPUs (AMD EPYC), summing to 13 min.", "BoltzTraP2, band interpolation and Boltzmann transport (28 atoms, 48 bands, 399 irreducible k-points): 19 s on 4 vCPUs (AMD EPYC).", "Together these used 3.5 vCPU-hours."]}}